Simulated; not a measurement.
{"series": "the Sn 3d line of Sn that is bonded to four O and one Al at an interface, from that of the SnO there, by the stack", "what_changes": "the stack, and the atom's own place and strain", "about": "These values are gathered from the members' own records, and the series may have further members that aren't given here. A pair of members is compared in the methods that have both. The methods disagree on it if two put it in opposite orders, each by more than any stated margin, and it's otherwise too close to tell if one is within that margin. Signs are counted likewise. A percentage is null where the mean size is within the margin. Agreement between methods doesn't show that they're right.", "quantities": [{"quantity": "its shift, in eV", "methods_and_checks": ["XPS binding energies by ΔSCF in VASP 6.6.1, with plane waves to 420 eV and PAW potentials, in the screened hybrid HSE06, the meta-GGA r²SCAN and the GGA PBEsol, each self-consistent. A binding energy is the total energy with one core electron taken from one atom, less the ground state's, with the atoms held. The valence electrons relax about the hole. The hole is spherical and has no spin, and the other core electrons are frozen, so there are no multiplets, spin–orbit splittings, satellites or widths. The structures were relaxed beforehand in our DFT code's HSE06 with D3(BJ). The runs have the one k-point (¼, ¼, ¼). The electron leaves the cell, and the hole's periodic images are removed by this study's own solution of Komsa and Pasquarello's model, with the layers' calculated optical permittivities. That leaves a lone hole at its nearest interface, with the thick layer on each side going on for ever, and with any layer of under 8.5 Å between them as it is. No layer has free carriers. Each binding energy is calculated as a difference from the same line in a gas, and put on an absolute scale by the measured Sn 3d₅/₂ at 492.74 eV in SnH₄ (as given in Avanzino and Jolly, Lawrence Berkeley Laboratory report LBL-3932, 1975, on an old scale that is probably about 0.2 eV low). A shift uses no measured value. The valence edge of SnO is its bulk's, at the layer's middle in the clean stack, in each functional's own bands, and a crystal's includes spin–orbit coupling. Its distance from this cell's last filled level is our DFT code's, with r²SCAN's for PBEsol. A measurement from the Fermi level is higher by that level's height over the edge. Against measurements, this study's HSE06 values (r²SCAN's at metals) were off on average by 0.32 eV (28.4%) in 55 shifts of atoms at interfaces or defects (with the right sign in 50 of the 51 of 0.3 eV or more), 0.33 eV (12.1%) in 16 shifts between layers (with the right sign in 16 of the 16 of 0.3 eV or more) and 0.42 eV (42% of a typical shift of 1 eV) in 38 lines counted from another element's or from a metal's Fermi level. Our marks are 25% with nine right signs in ten for each of the first two groups, and 0.5 eV for the third. By those, the first misses. Without GeO₂'s values, whose miss led us to change Ge's PAW file, the first group was 0.29 eV (26.6%) off, and the first misses. 49 more measured values have no calculated one. A measured peak's assignment to a bonding is itself often inferred, and some were measured on another shell, as Ga's and Ge's 3d. As a test of the frozen core, HSE06's shifts between gas molecules were set against all-electron ΔSCF in PySCF: Sn 3d was, in one shift, 0.13 eV (4%) too large. Each value is one atom's, in one small model, and atoms of one bonding differ by a few tenths of an eV in a glass. The core is frozen but for the hole."], "members": [{"member": "Sn42 in a stack of amorphous Al₂O₃ on SnO(001), 2.0 Å into the SnO from interface 1", "r²SCAN": 0.6}, {"member": "Sn7 in a stack of amorphous Al₂O₃ on SnO(001), 1.9 Å into the SnO from interface 2", "HSE06": -0.04, "r²SCAN": -0.04, "PBEsol": -0.02}]}]}